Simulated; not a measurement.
{"formula": "Co5RhS8", "space_group": "F-43m", "property": "magnetic ordering temperature, exchange couplings and magnons", "method": {"name": "r²SCAN linear response, with a classical Monte Carlo", "program": "The DFT code and UppASD 6.0.2", "known_error": "On insulators it came within a fifth of the measured ordering temperature for 10 of 16 in our first test, but within a quarter for only 3 of 11 in a second, where it gave 0.5 to 5 times the measured one."}, "notes": ["The spins are turned slightly, with all the electrons free to relax, and the energy is mapped on E = −Σ J e·e over pairs of unit vectors, so a positive J favours parallel spins.", "The response is on a k-mesh of 432 points, with 152 empty bands and a smearing of 0.1 eV.", "The Curie–Weiss temperature is much rougher than an ordering temperature, and can have the wrong sign where couplings compete.", "A coupling's neighbours are the number of such pairs that an atom of its first site has, on average.", "With the same couplings, quantum spins S would have mean-field and Curie–Weiss temperatures (S + 1)/S times as large as these classical ones.", "An element's sites are numbered as they come in the structure.", "The remaining notes are on the crystal's structure and ground state.", "r²SCAN's large moments can open a gap in a chalcogenide or pnictide of Fe, Co or Ni that is really a metal, as FeSe is, though a real gap may also be over twice as wide.", "r²SCAN can choose the wrong magnetic order, or give one to a crystal that really has none."], "caution": "Some of these results are doubtful; see the notes after them.", "structure": {"cell": {"a": 9.457}, "sites": [["Co", "4a", 0, 0, 0], ["Co", "16e", 0.625, 0.625, 0.625], ["Rh", "4c", 0.25, 0.25, 0.25], ["S", "16e", 0.3887, 0.3887, 0.3887], ["S", "16e", 0.864, 0.864, 0.864]], "relaxed_in": "r²SCAN", "starting_structure": "a calculated one from the Alexandria database"}, "values": {"curie_temperature_K": 250, "mean_field_temperature_K": 301, "curie_weiss_temperature_K": 301, "model_keeps_the_order": true, "magnon_bandwidth_meV": 102, "mean_spins_within_spheres_μB": {"Co1": 1.89}, "chief_couplings": [{"pair": "Co1–Co1", "distance_Å": 6.69, "neighbours": 12, "J_meV": 5.56}, {"pair": "Co1–Co1", "distance_Å": 9.46, "neighbours": 6, "J_meV": 1.91}, {"pair": "Co1–Co1", "distance_Å": 11.58, "neighbours": 24, "J_meV": 0.41}]}, "ground_state": {"method": "r²SCAN", "program": "dft", "energy_above_hull_meV_per_atom": 57, "magnetic_order": "ferrimagnetic"}, "notes_on_the_results": {"notes": ["In this calculation it has a gap of only 0.07 eV. That is judged on a k-mesh, between whose points so narrow a gap may close. The moments on Co2 (0.21 μB) and Rh (0.66 μB) count as induced, and not as spins.", "All of one atom's couplings add up to: Co1 +77.7 meV. The model fades them out between 7 and 14 Å, and each sum is of the faded ones, though the chief couplings are given whole.", "In the model this order is stable against every small turn, so no spiral, canting or other order lies lower.", "The magnons are from linear spin-wave theory without anisotropy, and the stiffness D of ħω = Dq² is 17200 meV Å². That is an exchange stiffness A of 2.6 pJ/m. The stiffness is for the crystal's own net moment, which is 0.04 times the sum of the model's spins. With the two so far apart, neither stiffness is given as a value.", "In our tests this response put near neighbours' couplings up to about 4 meV too far in favour of the order that it started from. With couplings as weak as these, that can decide whether the order is stable, and raise its temperature and its magnons' energies and speeds."]}, "run_times": {"this_property": ["r²SCAN single point (14 atoms, 4×4×4 k-mesh, spin-polarised, light settings): 14 s on 4 vCPUs (AMD EPYC).", "r²SCAN single point with exchange couplings (14 atoms, 432 k-points, spin-polarised): 4.1 min on 16 vCPUs (AMD EPYC).", "UppASD, classical Heisenberg Monte Carlo temperature scan with the model's ground state and spin waves (1 spin and 27 couplings per cell, supercells of some thousands of spins): 18 s on 16 vCPUs (Intel Xeon).", "Together these used 71 vCPU-minutes."]}}